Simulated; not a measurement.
{"what": "the O 1s XPS line, atom by atom", "series": ["the O 1s line in this stack, by the atom's bonds and depth, with typical atoms of the commonest and the most unlike bondings", "the O 1s line of a film, from that of the ZnO beside it, by the film", "the O 1s line of O in each bonding at an interface, from that of the ZnO there, by the stack"], "stack": "amorphous Al₂O₃ on ZnO(11-20)", "model": "The clean cell has 253 atoms and is 11.2 × 10.4 Å in the plane. It repeats 13 Å of ZnO and 12 Å of amorphous Al₂O₃, with no vacuum. The periodic stack has 13 Å of ZnO(11-20), at its own lattice, and 12 Å of amorphous Al₂O₃, with two abrupt interfaces and no hydrogen. The glass was melted and quenched between the crystal's faces, with springs to keep the crystal whole, on the learned potential NEP89, and then annealed on the learned potential PET-MAD, while a restraint kept the layers from polarising along the normal. This one was chosen from 8 that r²SCAN relaxed, by their energies, gaps, built-in fields and odd coordinations. r²SCAN aged it by keeping whichever of 210 local disturbances lowered it without ordering the glass further, and relaxed its atoms and its period. One that lowered it by 0.3 eV, at rough settings, wasn't kept. It is one model of many possible local structures. The disorder of so small a cell leaves a built-in field of about 0.7 V/nm in the film, in HSE06, which shifts its levels with depth.", "method": "XPS binding energies by ΔSCF in VASP 6.6.1, with plane waves to 420 eV and PAW potentials, in the screened hybrid HSE06, the meta-GGA r²SCAN and the GGA PBEsol, each self-consistent. A binding energy is the total energy with one core electron taken from one atom, less the ground state's, with the atoms held. The valence electrons relax about the hole. The hole is spherical and has no spin, and the other core electrons are frozen, so there are no multiplets, spin–orbit splittings, satellites or widths. The structures were relaxed beforehand in our DFT code's HSE06. The runs have the one k-point (¼, ¼, ¼). The electron leaves the cell, and the hole's periodic images are removed by this study's own solution of Komsa and Pasquarello's model, with the layers' calculated optical permittivities. That leaves a lone hole at its nearest interface, with the thick layer on each side going on for ever, and with any layer of under 8.5 Å between them as it is. No layer has free carriers. The PAW files are Al_GW, O and Zn. VASP's warning from BRMIX comes once, as a charged cell's run starts from neutral atoms' densities, and is harmless there. Where mixing didn't settle, a run went on by direct minimisation, and any error from FEXCP is that first try's.", "known_errors": "Against measurements, this study's HSE06 values (r²SCAN's at metals) were off on average by 0.32 eV (28.4%) in 55 shifts of atoms at interfaces or defects (with the right sign in 50 of the 51 of 0.3 eV or more), 0.33 eV (12.1%) in 16 shifts between layers (with the right sign in 16 of the 16 of 0.3 eV or more) and 0.42 eV (42% of a typical shift of 1 eV) in 38 lines counted from another element's or from a metal's Fermi level. Our marks are 25% with nine right signs in ten for each of the first two groups, and 0.5 eV for the third. By those, the first misses. Without GeO₂'s values, whose miss led us to change Ge's PAW file, the first group was 0.29 eV (26.6%) off, and the first misses. 49 more measured values have no calculated one. A measured peak's assignment to a bonding is itself often inferred, and some were measured on another shell, as Ga's and Ge's 3d. Of the shifts in the first two groups, O's 12 were 0.50 eV (32.1%) off. As a test of the frozen core, HSE06's shifts between gas molecules were set against all-electron ΔSCF in PySCF: O 1s was, on average over 15 shifts, 0.02 eV (1%) off. In r²SCAN, a cell of twice the area moved six shifts in three clean stacks by up to 0.04 eV (4% of a shift of 1 eV), and a 4 × 4 mesh of k-points by up to 0.01. A shift between two layers includes this model's interface dipole. Its error can only be judged from the band offsets, which have the functional's own error too. In our DFT code's HSE06 its barrier for holes from ZnO into amorphous Al₂O₃, as a mean over its interfaces, is 0.93 eV (85%) under the median of 2 laboratories' measurements.", "conventions": "A shift is positive where the binding energy is higher, and counts from a layer's mean line in the clean stack: O 1s from that of the ZnO. A mean line is that of the layer's regular inner atoms, with their mean initial state and the mean screening of up to three of them. A shift's initial-state part is that of the core's Kohn–Sham level in the ground state, and its final-state part is the rest, which comes from how the hole is screened. Each binding energy is calculated as a difference from the same line in a gas, and put on an absolute scale by the measured O 1s at 539.9 eV in H₂O (as given in Huang, J. Chem. Theory Comput., 20, 7990, 2024). A shift uses no measured value. The valence edge of ZnO is its bulk's, at the layer's middle in the clean stack, in each functional's own bands, and a crystal's includes spin–orbit coupling. Its distance from this cell's last filled level is our DFT code's, with r²SCAN's for PBEsol. A measurement from the Fermi level is higher by that level's height over the edge. An IAO charge is an atom's charge in our DFT code's intrinsic atomic orbitals, in HSE06, without the hole. Atoms keep their numbers in the clean stack. A depth counts from the plane that divides two layers, which an interface's own atoms can lie on either side of. Interface 1 is ZnO(11-20) under amorphous Al₂O₃. Interface 2 is ZnO(11-20) over amorphous Al₂O₃.", "mean_lines": [{"line": "O 1s", "layer": "ZnO", "inner_atoms": 32, "of_which_a_hole_counts_in_the_mean": 1, "shift_eV": "the zero", "O 1s binding energy from the valence edge of ZnO, eV": {"HSE06": 528.19, "r²SCAN": 529.12, "PBEsol": 529.46}, "standard_deviation_of_their_initial_state_shifts_in_PBEsol_eV": 0.04, "slope_of_the_layer's_initial_state_shifts_along_z_in_PBEsol_eV_per_nm": 0.06, "part of the line that is screening by the other layers, in the continuum model, eV": 0.03}, {"line": "O 1s", "layer": "amorphous Al₂O₃", "inner_atoms": 37, "of_which_a_hole_counts_in_the_mean": 3, "shift_eV": {"HSE06": 0.52, "r²SCAN": 0.56, "PBEsol": 0.49}, "O 1s binding energy from the valence edge of ZnO, eV": {"HSE06": 528.71, "r²SCAN": 529.68, "PBEsol": 529.95}, "standard_deviation_of_their_initial_state_shifts_in_PBEsol_eV": 0.44, "slope_of_the_layer's_initial_state_shifts_along_z_in_PBEsol_eV_per_nm": 0.39, "part of the line that is screening by the other layers, in the continuum model, eV": -0.05}], "atoms_with_a_hole": [{"atom": "O120", "place": "0.7 Å into the amorphous Al₂O₃ from interface 1", "bonds_angstrom": {"Al134": 1.793, "Al143": 1.841, "Al152": 2.093, "Zn57": 2.103}, "iao_charge": -0.96, "O 1s shift, eV": {"HSE06": 0.88, "r²SCAN": 0.88, "PBEsol": 0.78}, "parts_of_PBEsol's_shift_eV": {"initial_state": -0.08, "final_state": 0.86}}, {"atom": "O224", "place": "3.0 Å into the amorphous Al₂O₃ from interface 1", "bonds_angstrom": {"Al177": 1.712, "Al142": 1.769}, "bond_angles_degrees": [135], "iao_charge": -0.93, "O 1s shift, eV": {"HSE06": -0.86, "r²SCAN": -0.8, "PBEsol": -0.83}, "parts_of_PBEsol's_shift_eV": {"initial_state": -1.83, "final_state": 1.0}}, {"atom": "O207", "place": "3.1 Å into the amorphous Al₂O₃ from interface 1", "bonds_angstrom": {"Al170": 1.785, "Al175": 1.895, "Al142": 1.939, "Al176": 2.129}, "iao_charge": -0.88, "O 1s shift, eV": {"HSE06": -0.03, "r²SCAN": 0.01, "PBEsol": -0.02}, "parts_of_PBEsol's_shift_eV": {"initial_state": -1.18, "final_state": 1.16}}, {"atom": "O223", "place": "5.8 Å into the amorphous Al₂O₃ from interface 1", "bonds_angstrom": {"Al158": 1.779, "Al168": 1.8, "Al142": 1.877}, "bond_angles_degrees": [96, 127, 133], "iao_charge": -0.89, "O 1s shift, eV": {"HSE06": 0.47, "r²SCAN": 0.52, "PBEsol": 0.44}, "parts_of_PBEsol's_shift_eV": {"initial_state": -0.91, "final_state": 1.35}}, {"atom": "O123", "place": "5.2 Å into the amorphous Al₂O₃ from interface 2", "bonds_angstrom": {"Al163": 1.793, "Al144": 1.796, "Al140": 1.802}, "bond_angles_degrees": [113, 121, 125], "iao_charge": -0.89, "O 1s shift, eV": {"HSE06": 1.04, "r²SCAN": 1.06, "PBEsol": 0.97}, "parts_of_PBEsol's_shift_eV": {"initial_state": -0.42, "final_state": 1.39}}, {"atom": "O210", "place": "5.0 Å into the amorphous Al₂O₃ from interface 2", "bonds_angstrom": {"Al173": 1.78, "Al168": 1.809, "Al171": 1.838}, "bond_angles_degrees": [98, 100, 154], "iao_charge": -0.91, "O 1s shift, eV": {"HSE06": 0.02, "r²SCAN": 0.07, "PBEsol": 0.03}, "parts_of_PBEsol's_shift_eV": {"initial_state": -1.3, "final_state": 1.33}}, {"atom": "O204", "place": "1.9 Å into the amorphous Al₂O₃ from interface 2", "bonds_angstrom": {"Al172": 1.818, "Al160": 1.858, "Al149": 1.892}, "bond_angles_degrees": [98, 128, 134], "iao_charge": -0.91, "O 1s shift, eV": {"HSE06": 0.48, "r²SCAN": 0.5, "PBEsol": 0.42}, "parts_of_PBEsol's_shift_eV": {"initial_state": -0.67, "final_state": 1.09}}, {"atom": "O225", "place": "0.8 Å into the amorphous Al₂O₃ from interface 2", "bonds_angstrom": {"Al169": 1.77, "Al161": 1.849, "Zn3": 2.086}, "bond_angles_degrees": [109, 118, 125], "iao_charge": -1.0, "O 1s shift, eV": {"HSE06": 0.3, "r²SCAN": 0.31, "PBEsol": 0.23}, "parts_of_PBEsol's_shift_eV": {"initial_state": -0.5, "final_state": 0.73}}, {"atom": "O189", "place": "0.5 Å into the ZnO from interface 2", "bonds_angstrom": {"Al149": 1.814, "Zn8": 2.011, "Zn12": 2.066, "Zn2": 2.108}, "iao_charge": -1.21, "O 1s shift, eV": {"HSE06": 0.61, "r²SCAN": 0.6, "PBEsol": 0.54}, "parts_of_PBEsol's_shift_eV": {"initial_state": 0.22, "final_state": 0.32}}, {"atom": "O208", "place": "0.6 Å into the ZnO from interface 2", "bonds_angstrom": {"Al141": 1.769, "Zn5": 1.962, "Zn9": 1.97}, "bond_angles_degrees": [108, 115, 125], "iao_charge": -1.22, "O 1s shift, eV": {"HSE06": 0.0, "r²SCAN": 0.0, "PBEsol": -0.03}, "parts_of_PBEsol's_shift_eV": {"initial_state": -0.44, "final_state": 0.41}}, {"atom": "O233", "place": "0.8 Å into the ZnO from interface 2", "bonds_angstrom": {"Zn7": 1.876, "Zn2": 1.898, "Zn13": 1.912}, "bond_angles_degrees": [108, 109, 112], "iao_charge": -1.4, "O 1s shift, eV": {"HSE06": -0.71, "r²SCAN": -0.67, "PBEsol": -0.65}, "parts_of_PBEsol's_shift_eV": {"initial_state": -0.75, "final_state": 0.1}}, {"atom": "O78", "place": "5.6 Å into the ZnO from interface 2", "bonds_angstrom": {"Zn22": 1.97, "Zn32": 1.97, "Zn38": 1.973, "Zn27": 1.982}, "iao_charge": -1.45, "O 1s shift, eV": {"HSE06": -0.01, "r²SCAN": -0.01, "PBEsol": -0.01}, "parts_of_PBEsol's_shift_eV": {"initial_state": -0.01, "final_state": 0.0}}], "agreement_of_the_functionals_on_those_shifts": {"margin": 0.1, "all methods": {"on_each_atom's_sign": {"agree": 8, "disagree": 0, "too_close_to_tell": 4}, "on_each_pair's_order": {"agree": 57, "disagree": 0, "too_close_to_tell": 9}}, "r²SCAN against HSE06": {"on_each_atom's_sign": {"agree": 8, "disagree": 0, "too_close_to_tell": 4}, "on_each_pair's_order": {"agree": 57, "disagree": 0, "too_close_to_tell": 9}, "mean_difference": 0.0233, "mean_absolute_difference_as_percent_of_the_mean_size": 5.5, "mean_absolute_difference_in_changes_between_atoms_as_percent_of_their_mean_size": 4.2}, "PBEsol against HSE06": {"on_each_atom's_sign": {"agree": 8, "disagree": 0, "too_close_to_tell": 4}, "on_each_pair's_order": {"agree": 58, "disagree": 0, "too_close_to_tell": 8}, "mean_difference": -0.0267, "mean_absolute_difference_as_percent_of_the_mean_size": 10.0, "mean_absolute_difference_in_changes_between_atoms_as_percent_of_their_mean_size": 8.7}}, "PBEsol's initial-state shifts of all the O atoms, with no hole": [{"layer": "ZnO", "bonded_to": "two Zn and one Al", "atoms": 1, "mean_eV": -0.44}, {"layer": "ZnO", "bonded_to": "three Zn and one Al", "atoms": 13, "mean_eV": 0.05, "range_eV": [-0.43, 0.31]}, {"layer": "ZnO", "bonded_to": "three Zn", "atoms": 2, "mean_eV": -0.85, "range_eV": [-0.94, -0.75]}, {"layer": "ZnO", "bonded_to": "four Zn", "atoms": 48, "mean_eV": -0.01, "range_eV": [-0.24, 0.08]}, {"layer": "amorphous Al₂O₃", "bonded_to": "two Al", "atoms": 2, "mean_eV": -1.81, "range_eV": [-1.83, -1.8]}, {"layer": "amorphous Al₂O₃", "bonded_to": "three Al", "atoms": 55, "mean_eV": -0.77, "range_eV": [-1.46, 0.15]}, {"layer": "amorphous Al₂O₃", "bonded_to": "four Al", "atoms": 1, "mean_eV": -1.18}, {"layer": "amorphous Al₂O₃", "bonded_to": "three Al and one Zn", "atoms": 6, "mean_eV": -0.46, "range_eV": [-0.83, -0.08]}, {"layer": "amorphous Al₂O₃", "bonded_to": "two Al and one Zn", "atoms": 11, "mean_eV": -0.68, "range_eV": [-1.62, 0.17]}], "median minutes for one hole on 32 CPUs, with each functional starting from the last one's orbitals": {"PBEsol": 3.8, "r²SCAN": 2.9, "HSE06": 30.6}, "run_times": ["single points of the ground state in VASP, in PBEsol, then r²SCAN, then HSE06 (253 atoms): 2,833 s on 32 vCPUs (AMD EPYC).", "single points with a core hole in VASP, in PBEsol, then r²SCAN, then HSE06, 12 runs (253 atoms): 1,534 to 3,203 s each on 32 vCPUs (AMD EPYC, Intel Xeon)."]}